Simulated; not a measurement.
{"formula": "C12H10Cl2N2O6", "space_group": "P-1", "property": "refractive index and optical absorption", "method": {"name": "r²SCAN+rVV10 by independent particles, moved to HSE06's gap, without excitons, local fields, phonons or spin–orbit coupling", "program": "dft", "known_error": "In our tests on three crystals of molecules or rare-gas atoms the refractive index was 6 to 9% too high, partly because their relaxed cells are denser than the measured ones."}, "notes": ["Local fields, which are strong in a molecule or a molecular ion, would lower the index most along its bonds, and can halve the birefringence, though they hardly changed a carbonate's.", "The onsets rest on HSE06's gap, which is too narrow in such crystals, and leave out excitons, which lower a real edge and so take back much of that error, or reverse it. In our two tests, that gap lay 0.3 and 0.4 eV above the measured edge of absorption.", "Coordinates of k are in the reciprocal axes of the conventional cell.", "The remaining notes are on the crystal's structure and ground state.", "In a crystal of molecules, the gap in r²SCAN+rVV10 was typically 35 to 45% narrower than by G₀W₀ in our tests."], "structure": {"cell": {"a": 6.545, "b": 6.97, "c": 6.902, "alpha": 101.74, "beta": 96.18, "gamma": 92.39}, "sites": [["C", "2i", 0.054, 0.3336, 0.0654], ["C", "2i", 0.1088, 0.8314, 0.5312], ["C", "2i", 0.137, 0.6633, 0.0414], ["C", "2i", 0.1959, 0.4954, 0.1089], ["C", "2i", 0.2097, 0.0355, 0.5974], ["C", "2i", 0.4026, 0.4786, 0.2162], ["H", "2i", 0.0958, 0.2016, 0.1148], ["H", "2i", 0.1541, 0.3294, 0.592], ["H", "2i", 0.2565, 0.06, 0.758], ["H", "2i", 0.3514, 0.0398, 0.5276], ["H", "2i", 0.4372, 0.6896, 0.6523], ["O", "2i", 0.2079, 0.6886, 0.5586], ["O", "2i", 0.4155, 0.3161, 0.287], ["O", "2i", 0.4534, 0.4004, 0.7662], ["N", "2i", 0.0848, 0.1911, 0.553], ["Cl", "2i", 0.2907, 0.8801, 0.0924]], "relaxed_in": "r²SCAN+rVV10", "starting_structure": "a measured one from the Crystallography Open Database"}, "values": {"refractive_index_at_long_wavelengths": 1.8, "electronic_permittivity": 3.25, "refractive_index_at_589_nm": 1.85, "refractive_index_at_589_nm_by_polarisation": {"at 27° from c": 1.55, "at 16° from b": 1.93, "at 29° from a": 2.03}, "birefringence_at_long_wavelengths": 0.429, "birefringence_at_589_nm": 0.482, "abbe_number": 22, "onset_of_direct_absorption_at_1_per_μm_eV": 3.91, "onset_above_band_gap_eV": 0.01, "onset_of_direct_absorption_at_10_per_μm_eV": 4.03, "direct_absorption_at_589_nm_per_μm": 0, "efficiency_of_an_ideal_solar_cell_0.5_μm_thick_by_direct_absorption_percent": 0.1}, "ground_state": {"method": "r²SCAN+rVV10", "program": "dft", "energy_above_hull_meV_per_atom": 216, "magnetic_order": "none"}, "notes_on_the_results": {"notes": ["Every transition is moved up by 0.81 eV, which makes the least direct gap 3.91 eV, as in HSE06. That is also its band gap, to within 0.02 eV.", "The transition across r²SCAN+rVV10's least direct gap, at the zone-boundary point k = (0, 0.5, −0.5), is weak: its Kane energy 2|p|²/m is 0.45 eV, as a mean over polarisations. The first transition at that point whose mean Kane energy is 1 eV or more lies 1.02 eV higher.", "Some polarisation reaches 1 per μm at 3.91 eV, and at 4.52 eV all of them do, a spread of 0.62 eV. The first polarisation lies at 29° from b and the last at 35° from c, 81° apart.", "Up to 11 eV, the mean ε₂, smoothed by 0.1 eV, has peaks of 3.6 at 5.4 eV, 2.6 at 6.4 eV, 1.9 at 8.1 eV and 2.2 at 10.3 eV."]}, "run_times": {"this_property": ["HSE06 single point with band energies (32 atoms, 3×3×3 k-mesh, bands at 8 k-points): 24 s on 16 vCPUs (AMD EPYC).", "r²SCAN+rVV10 single point with independent-particle optics (32 atoms, 60 k-points, 135 bands, k·p interpolation between the k-points): 26 s on 16 vCPUs (AMD EPYC).", "r²SCAN+rVV10 single point with independent-particle optics (32 atoms, 60 k-points, 1 k-point for the optics, 45 empty bands): 17 s on 16 vCPUs (AMD EPYC).", "Together these used 18 vCPU-minutes."]}}